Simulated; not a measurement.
{"formula": "DyPdAs", "space_group": "Pnma", "property": "optical response and colour of a metal", "method": {"name": "r²SCAN", "program": "our DFT code", "known_error": "In our tests on 21 metals, its reflectance near 633 nm missed the measured one by 4 percentage points in the median, but by 19 to 28 in copper, TiN and AuAl₂, and in an earlier test by 38 in VN."}, "notes": ["The spectrum is that of independent particles, without local fields or spin–orbit coupling. The free electrons' damping isn't calculated, but taken as 0.1 eV. The transitions between bands are smeared by 0.1 eV, and their lifetimes, which would smooth peaks and dips, are left out.", "A reflectance is a flat surface's at normal incidence, and the colour is that of its mirror reflection in daylight. They and ε are means over polarisations. The film is free-standing and has that mean ε, and the sunlight is AM1.5G. The sphere is far smaller than the wavelength, and a value for a range is a mean over photon energy.", "The 4f electrons of Dy are held in the core, so every transition from or to them is missing.", "The remaining notes are on the crystal's structure and ground state.", "Dy is calculated as trivalent, with its 4f electrons held in the core, so their moment and levels are left out. Its PAW file is pslibrary's, regenerated with an added f projector that was set by agreement with VASP."], "caution": "Some of these results are doubtful; see the notes after them.", "structure": {"cell": {"a": 7.052, "b": 4.112, "c": 7.898}, "sites": [["Dy", "4c", 0.0311, 0.25, 0.1932], ["Pd", "4c", 0.1432, 0.25, 0.5632], ["As", "4c", 0.2472, 0.25, 0.8805]], "relaxed_in": "r²SCAN", "starting_structure": "a calculated one from the Materials Project"}, "values": {"unscreened_plasma_energy_of_free_electrons_eV": null, "polarisation_of_plasmon_and_onset": "none, as they are those of the mean ε", "lowest_plasmon_eV": null, "interband_onset_eV": null, "reflectance_percent": {"450 nm": 44, "550 nm": 47, "633 nm": 47, "650 nm": 47}, "permittivity_at_633_nm": {"ε1": 15, "ε2": 18}, "interband_ε2": {"0.5 eV": 7.5, "0.75 eV": 7.0, "1 eV": 13, "1.25 eV": 12, "1.5 eV": 13, "2 eV": 18, "3 eV": 15, "5 eV": 9.0}, "colour_CIELAB": {"L*": 74, "a*": 0, "b*": 2, "C*": 2}, "sunlight_absorbed_by_an_opaque_piece_percent": 55, "daylight_through_a_10_nm_film_percent": 24, "width_of_hyperbolic_range_eV": 0.0, "absorption_of_a_small_sphere_in_water_um2_per_um3": {"400 to 700 nm": 11, "700 to 1350 nm": 2.8}, "mean_interband_ε2_from_800_to_2500_nm": 11}, "ground_state": {"method": "r²SCAN", "program": "our DFT code", "energy_above_hull_meV_per_atom": 0, "magnetic_order_without_4f_moments": "none"}, "notes_on_the_results": {"notes": ["In this method it is a semimetal, whose few free carriers depend on how the Fermi level is smeared. Their plasma energy comes out about 0.6 eV (0.3 along a, 0.8 along b and 0.5 along c), which is too rough to count as a value, and the plasmon gets none either.", "Up to 8 eV, the mean ε₂ of the transitions between bands has a local peak of 18 at 2.1 eV. It is already over 1 at 0.3 eV, the lowest energy that is looked at, so no onset is given.", "At 633 nm, depending on the polarisation, it reflects 46% along a, 44% along b and 51% along c, a contrast of 7 points.", "The absorption of a small sphere of it in water has no strong, clear peak between 0.5 and 5 eV, but rises to 46 μm² per μm³ by 5 eV. The sphere's plasmon needs ε₁ near −3.5 and a small ε₂.", "From 5.77 eV to 6.50 eV, ε₁ is negative for one polarisation and positive for another, and that is the widest of several such stretches. But to count as hyperbolic it has to be larger in size than ε₂ in both, and no such range is 0.05 eV wide. Within that stretch it comes nearest at 6.24 eV, where ε is 1.7 + 6.4i along a, 1.3 + 9.0i along b and −0.79 + 7.8i along c.", "The remaining notes are on the crystal's structure and ground state.", "The ground state's bands, in r²SCAN, touch or overlap only slightly, and that functional can close a real gap."]}, "run_times": {"this_property": ["Our DFT code, r²SCAN single point with independent-particle optics (12 atoms, 270 k-points, 107 empty bands): 65 min on 4 vCPUs (AMD EPYC)."]}}